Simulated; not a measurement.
{"formula": "PdCrO4", "space_group": "C2/c", "property": "relaxed structure and formation energy", "method": {"name": "r²SCAN", "program": "dft", "known_error": "On oxides and halides in our tests, it missed measured formation enthalpies by 0.07 eV per atom and volumes by 1% on average. Its competing phases and elements may have used any of our builds. Put on one zero, their energies agreed within 0.13 meV per atom in nine of ten, but about one magnetic run in fifty ended in another state."}, "notes": ["The hull is built from a list of measured and predicted phases of these elements, in the same method. Most of those were relaxed by a learned potential and then loosely by DFT, which in a few left the potential's cell as it was.", "In our tests the cohesive energies of 22 transition metals missed by 0.4 eV per atom on average, and a compound carries its elements' errors in proportion.", "A label such as O1 counts that element's sites, in the structure's order.", "The formation energy is relative to fcc Pd (ferromagnetic in r²SCAN, unlike the real metal; the moments lower that metal by about 10 meV per Pd atom), antiferromagnetic bcc Cr and O₂ molecules.", "In our tests on compounds of Rh, Ir, Pd, Pt or Au with oxygen or a halogen, the gap in r²SCAN was typically 30 to 50% narrower than HSE06's, which may itself be too wide."], "caution": "Some of these results are doubtful; see the notes after them.", "structure": {"cell": {"a": 8.985, "b": 4.344, "c": 9.029, "beta": 89.8}, "sites": [["Pd", "4c", 0.25, 0.25, 0], ["Cr", "4e", 0, -0.0111, 0.25], ["O", "8f", 0.068, 0.2127, 0.1185], ["O", "8f", 0.1316, 0.2349, 0.8182]], "relaxed_in": "r²SCAN", "before_relaxation": {"source": "a calculated one from the Open Quantum Materials Database", "space_group": "C2/c", "cell": {"a": 7.915, "b": 5.112, "c": 8.034, "beta": 94.39}, "sites": [["Pd", "4c", 0.25, 0.25, 0], ["Cr", "4e", 0, 0.0856, 0.25], ["O", "8f", 0.0168, 0.2706, 0.0792], ["O", "8f", 0.1702, 0.1076, 0.7801]]}}, "values": {"formation_energy_eV_per_atom": -1.315, "energy_above_hull_meV_per_atom": 15, "cohesive_energy_eV_per_atom": 4.47, "band_gap_eV": 1.3, "gap_is_direct": false, "least_direct_gap_eV": 1.34, "density_g_per_cm3": 4.19, "volume_Å3_per_atom": 14.68, "magnetic_order": "none", "dimensions_of_bonding": 3, "is_polar": false, "nearest_neighbours_Å": {"Cr–O": 1.65, "Pd–O": 1.96}, "neighbours": {"Pd": "4 O at 1.96 Å [PdO₄ square]", "Cr": "4 O at 1.65 Å [CrO₄ tetrahedron]", "O1": "1 Cr at 1.65 Å and 1 Pd at 1.96 Å (Cr–O–Pd 138°)", "O2": "1 Cr at 1.65 Å and 1 Pd at 1.96 Å (Cr–O–Pd 136°)"}, "shortest_distances_of_other_pairs_Å": {"Pd–Cr": 3.35}, "lowest_mixture_of_other_formulas": [{"formula": "Cr5O12", "space_group": "Pbcn", "share_of_atoms": 0.567, "formation_energy_eV_per_atom": -1.969, "structure_is_from": "the Materials Project"}, {"formula": "Pd2O3", "space_group": "Cmmm", "share_of_atoms": 0.333, "formation_energy_eV_per_atom": -0.51, "structure_is_from": "OQMD"}, {"formula": "PdO2", "space_group": "Pnnm", "share_of_atoms": 0.1, "formation_energy_eV_per_atom": -0.449, "structure_is_by_analogy": true}], "energy_above_that_mixture_meV_per_atom": 15}, "notes_on_the_results": {"notes": ["DFT reaches this structure both by itself and after a learned potential has taken the relaxation's first steps. No distortion of lower symmetry was looked for, except any that an order of spins or orbitals brings, so the crystal may be unstable against one.", "The crystal's relaxation moved far from the starting structure.", "Through its 4 O, Pd shares corners with 4 Cr. Through its 4 O, Cr shares corners with 4 Pd.", "Another structure of this formula, one built by analogy with a form of NiCrO₄, in space group Cmcm, lies 7 meV per atom above the crystal.", "No lower state came from starting with parallel or opposed spins.", "The band gap is indirect, from the zone-boundary point k = (0.5, 0.5, 0.5) to a point near k = (0.04, 0.37, −0.04). The least direct gap lies at a point near k = (0, 0.4, 0). Here k is in the reciprocal axes of the conventional cell."]}, "run_times": {"relaxation_and_ground_state": ["The learned potential PET-OMat, first guess at the structure, which DFT may not use (12 atoms): 11 s on 4 vCPUs (Intel Xeon).", "r²SCAN single point, 7 runs (12 atoms): from 6 s (50 k-points, light settings) to 20 s (108 k-points, spin-polarised, light settings) on 4 vCPUs, summing to 89 s.", "r²SCAN single point, 3 runs (24 atoms, spin-polarised, light settings): from 5 s (54 k-points) to 16 s (64 k-points) on 16 vCPUs (AMD EPYC), summing to 35 s.", "r²SCAN relaxation, 4 runs (12 atoms): from 6 s (48 k-points, 2 steps) to 34 s (50 k-points, 8 steps) on 4 vCPUs (Intel Xeon), summing to 65 s.", "r²SCAN single point with band energies (12 atoms, 48 k-points, bands at 111 k-points): 7 s on 16 vCPUs (Intel Xeon).", "r²SCAN single point with band energies, 2 runs (12 atoms, 48 k-points): 7 s (bands at 15 k-points) and 14 s (bands at 56 k-points) on 4 vCPUs (Intel Xeon).", "Together these used 24 vCPU-minutes."]}}